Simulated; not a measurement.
{"formula": "ScPdZn", "space_group": "I4mm", "property": "plasma frequency and Fermi velocity", "method": {"name": "r²SCAN", "program": "The DFT code and BoltzTraP2 26.3.1", "known_error": "In our tests on 28 metals, its plasma frequencies missed the measured ones by 13% in the median and were mostly too high, most of all in the magnets Fe and FeSn, at 1.7 and 2.6 times the measured."}, "notes": ["BoltzTraP2 interpolated the bands from 338 irreducible k-points. The sums over the Fermi surface are at 300 K, without spin–orbit coupling. The plasma frequency is Drude's, unscreened. All electrons are taken to have one mean free path λ, which isn't calculated. Correlations that make electrons heavier are left out."], "structure": {"cell": {"a": 3.388, "c": 8.651}, "sites": [["Sc", "2a", 0, 0, 0], ["Pd", "2a", 0, 0, 0.3336], ["Zn", "2a", 0, 0, 0.6768]], "relaxed_in": "r²SCAN", "starting_structure": "a calculated one from the Alexandria database"}, "values": {"plasma_frequency_eV": 3.99, "rms_fermi_velocity_1e5_m_per_s": 5.3, "resistivity_times_mean_free_path_1e-16_ohm_m2": 17.1, "lowest_plasma_frequency_eV": 2.82, "highest_plasma_frequency_eV": 4.46, "resistivity_times_mean_free_path_along_best_axis_1e-16_ohm_m2": 14.1, "resistivity_times_mean_free_path_along_worst_axis_1e-16_ohm_m2": 30.6}, "ground_state": {"method": "r²SCAN", "program": "dft", "energy_above_hull_meV_per_atom": 28, "magnetic_order": "none"}, "notes_on_the_results": {"notes": ["The plasma frequency is 4.46 eV in the ab plane and 2.82 along c, with a root mean square of 3.99. On their own k-mesh, these sums have 0.36 states per eV and atom at the Fermi level.", "The resistivity times λ is 14.1 × 10⁻¹⁶ Ω m² in the ab plane and 30.6 along c, with a harmonic mean of 17.1.", "The remaining notes are on the crystal's structure and ground state.", "The crystal lies 28 meV per atom above another structure of this formula, one from the Materials Project in space group Cmcm."]}, "run_times": {"this_property": ["r²SCAN single point with band energies, 3 runs (3 atoms, 864 k-points): from 8 s (bands at 153 k-points) to 13 s (bands at 320 k-points) on 4 vCPUs (AMD EPYC), summing to 32 s.", "BoltzTraP2, band interpolation and Boltzmann transport, 2 runs (3 atoms, 2 bands): 7 s (338 irreducible k-points) and 8 s (153 irreducible k-points) on 4 vCPUs (AMD EPYC).", "Together these used 3.1 vCPU-minutes."]}}